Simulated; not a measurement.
{"formula": "Ba2MgNpO6", "space_group": "Fm-3m", "property": "relaxed structure and formation energy", "method": {"name": "r²SCAN+U (U = 1 eV on Np)", "program": "dft", "known_error": "On 18 oxides and halides of Np and Pu in our tests, each left out of the fit of its elements' energies, it missed measured formation enthalpies by 0.04 eV per atom on average, but, partly against estimated enthalpies, it put some halides 0.05 to 0.27 too low."}, "notes": ["A learned potential took the relaxation's first steps, and DFT finished it. No distortion of lower symmetry was looked for, except any that an order of spins or orbitals brings, so the crystal may be unstable against one.", "The values with spin–orbit coupling rest on a further run, with no atom moved and the spins started along c. All the others leave it out.", "The hull is built from a list of measured and predicted phases of these elements, in the same method. Most of those were relaxed by a learned potential and then loosely by DFT, which in a few left the potential's cell as it was.", "The energies of the metals with a U, and of O₂, F₂ and Cl₂, each have a shift that is fitted to measured formation enthalpies.", "The formation energy is relative to bcc Ba, hcp Mg, Np's fitted energy and O₂'s fitted energy.", "Our list of phases has no other structure of this formula, so none was compared.", "The moments on neptunium are the spins alone, without the orbital moment, which opposes the spin and is usually as large or larger. The real moments on neptunium, and their order, may be quite different, or they may vanish.", "Neptunium has no stable isotope, so this crystal is radioactive.", "Its gap is called direct or indirect in the zone of the magnetic cell, which is twice as large as the crystal's primitive cell and folds its bands.", "The formation energy isn't corrected for spin–orbit coupling.", "In our tests on NpO₂ and PuO₂, the gap in r²SCAN+U was 0.9 to 1.4 eV too narrow (against the measured gaps in McCleskey et al., J. Appl. Phys. 113, 013515, 2013).", "With spin–orbit coupling a gap in r²SCAN+U is usually too narrow, so it needn't be nearer the real one than the gap without.", "r²SCAN+U can choose the wrong magnetic order, or give one to a crystal that really has none."], "caution": "Some of these results are doubtful; see the notes after them.", "structure": {"cell": {"a": 8.357}, "sites": [["Ba", "8c", 0.25, 0.25, 0.25], ["Mg", "4a", 0, 0, 0], ["Np", "4b", 0.5, 0.5, 0.5], ["O", "24e", 0.2528, 0, 0]], "relaxed_in": "r²SCAN+U (U = 1 eV on Np)", "before_relaxation": {"source": "a calculated one from the Alexandria database", "space_group": "Fm-3m", "cell": {"a": 8.443}, "sites": [["Ba", "8c", 0.25, 0.25, 0.25], ["Mg", "4a", 0, 0, 0], ["Np", "4b", 0.5, 0.5, 0.5], ["O", "24e", 0.2535, 0, 0]]}}, "values": {"formation_energy_eV_per_atom": -3.218, "energy_above_hull_meV_per_atom": 0, "band_gap_eV": 3.03, "gap_is_direct": false, "least_direct_gap_eV": 3.06, "density_g_per_cm3": 7.19, "volume_Å3_per_atom": 14.59, "magnetic_order": "antiferromagnetic", "kind_of_order_is_decided_in_this_method": true, "net_moment_μB_per_formula_unit": 0.0, "band_gap_with_spin_orbit_eV": 2.53, "dimensions_of_bonding": 3, "is_polar": false, "nearest_neighbours_Å": {"Np–O": 2.07, "Mg–O": 2.11, "Ba–O": 2.95}, "neighbours": {"Ba": "12 O at 2.95 Å [BaO₁₂ cuboctahedron]", "Mg": "6 O at 2.11 Å [MgO₆ octahedron]", "Np": "6 O at 2.07 Å [NpO₆ octahedron]", "O": "1 Np at 2.07 Å, 1 Mg at 2.11 Å and 4 Ba at 2.95 Å"}, "shortest_distances_of_other_pairs_Å": {"Ba–Mg": 3.62, "Ba–Np": 3.62}, "lowest_mixture_of_other_formulas": [{"formula": "Ba2NpO5", "space_group": "C2/c", "share_of_atoms": 0.8, "formation_energy_eV_per_atom": -3.226, "structure_is_from": "Alexandria"}, {"formula": "MgO", "space_group": "Fm-3m", "share_of_atoms": 0.2, "formation_energy_eV_per_atom": -3.047, "structure_is_from": "the Materials Project"}], "energy_above_that_mixture_meV_per_atom": -28}, "measured": ["Measured: formation enthalpy -3096.9 kJ/mol, or -3.2097 eV/atom (298.15 K)."], "notes_on_the_results": {"notes": ["Through its 12 O, Ba shares faces with 6 Ba, 4 Mg and 4 Np, and corners with 12 Ba. Through its 6 O, Mg shares faces with 8 Ba, and corners with 6 Np. Through its 6 O, Np shares faces with 8 Ba, and corners with 6 Mg.", "The relaxed crystal is itself among the listed phases, one built by analogy with a form of Ba₂MgUO₆.", "Occupations of the f shells' natural orbitals, out of 1 for each spin, with U = 1 eV on Np: Np, majority 1.00, 0.36 × 3, 0.14 × 3 and minority 0.27 × 2, 0.26, 0.13 × 3, 0.00. These 5f orbitals are found without spin–orbit coupling, which would mix them, so the real states are combinations of them.", "The electrons with a U may settle in several states, and this is the lowest that a search found in this cell."]}, "run_times": {"relaxation_and_ground_state": ["The learned potential PET-OMat, first guess at the structure, which DFT may not use (10 atoms): 6 s on 4 vCPUs (Intel Xeon).", "r²SCAN+U single point, 11 runs: from 5 s (10 atoms, 4×4×4 k-mesh, light settings) to 30 s (10 atoms, 4×4×4 k-mesh, spin-polarised) on 4 vCPUs (Intel Xeon), summing to 3.5 min.", "r²SCAN+U single point (20 atoms, 216 k-points, spin-polarised): 34 s on 16 vCPUs (Intel Xeon).", "r²SCAN+U search for the lowest filling of the orbitals, 2 runs (spin-polarised, light settings): 12 s (20 atoms, 8 k-points) and 31 s (10 atoms, 16 k-points) on 4 vCPUs (Intel Xeon).", "r²SCAN+U relaxation (10 atoms, 4×4×4 k-mesh, spin-polarised, 5 steps): 42 s on 4 vCPUs (Intel Xeon).", "r²SCAN+U single point with band energies, 2 runs (20 atoms, 216 k-points, spin-polarised): 64 s (bands at 81 k-points) and 69 s (bands at 65 k-points) on 16 vCPUs (Intel Xeon).", "r²SCAN+U single point with band energies (20 atoms, 36 k-points, bands at 13 k-points, spin-polarised): 75 s on 4 vCPUs (Intel Xeon).", "r²SCAN+U+SOC single point with band energies, 2 runs (20 atoms, 36 k-points): 86 s (bands at 13 k-points) and 6.2 min (with a search for the band edges over many further k-points) on 16 vCPUs (Intel Xeon).", "Together these used 3.2 vCPU-hours."]}}